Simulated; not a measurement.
{"series": "desorption of a radical, as the site changes (reaction: C₂H₅* → C₂H₅(g); crystal: InAs; face: (001)-β2(2×4); cover of the other sites: none; other atom's group: nothing)", "what_changes": "the site", "about": "These values are gathered from the members' own records, and the series may have further members that aren't given here. A pair of members is compared in the methods that have both. The methods disagree on it if two put it in opposite orders, each by more than any stated margin, and it's otherwise too close to tell if one is within that margin. Signs are counted likewise. A percentage is null where the mean size is within the margin. Agreement between methods doesn't show that they're right.", "quantities": [{"quantity": "the desorption energy, in eV", "methods_and_checks": ["Plane-wave PAW DFT on slabs in the DFT code, with no zero-point terms. A learned potential proposed the structures, r²SCAN+rVV10 converged them, and any other method is a single point on those. Too few measurements were found to check this sort of step. Against the measured barrier to methyl's desorption from GaAs(001), whose face and coverage needn't be ours, r²SCAN+rVV10 was 0.37 eV too low (19% of its size). On the same structures the error was 0.26 eV (13%) in HSE06-D3(BJ), 0.36 eV (18%) in rev-vdW-DF2, 0.74 eV (38%) in RPBE. RPBE has no dispersion term, so can put a state that dispersion binds, as it does a large adsorbed molecule, far too high. The methods' agreement is therefore also counted without it."], "members": [{"member": "at a surface As atom", "r²SCAN+rVV10": 1.45, "HSE06-D3(BJ)": 1.58, "rev-vdW-DF2": 1.54, "RPBE": 1.08}, {"member": "at a surface In atom at the trench's edge", "r²SCAN+rVV10": 1.09, "HSE06-D3(BJ)": 1.23, "rev-vdW-DF2": 1.12, "RPBE": 0.66}], "agreement": {"margin": 0.03, "all methods but RPBE": {"on_each_member's_sign": {"agree": 2, "disagree": 0}, "on_each_pair's_order": {"agree": 1, "disagree": 0}}, "all methods": {"on_each_member's_sign": {"agree": 2, "disagree": 0}, "on_each_pair's_order": {"agree": 1, "disagree": 0}}, "HSE06-D3(BJ) against r²SCAN+rVV10": {"on_each_member's_sign": {"agree": 2, "disagree": 0}, "on_each_pair's_order": {"agree": 1, "disagree": 0}, "mean_difference": 0.135, "mean_absolute_difference_as_percent_of_the_mean_size": 10.6, "mean_absolute_difference_in_changes_between_members_as_percent_of_their_mean_size": 2.8}, "rev-vdW-DF2 against r²SCAN+rVV10": {"on_each_member's_sign": {"agree": 2, "disagree": 0}, "on_each_pair's_order": {"agree": 1, "disagree": 0}, "mean_difference": 0.06, "mean_absolute_difference_as_percent_of_the_mean_size": 4.7, "mean_absolute_difference_in_changes_between_members_as_percent_of_their_mean_size": 16.7}, "RPBE against r²SCAN+rVV10": {"on_each_member's_sign": {"agree": 2, "disagree": 0}, "on_each_pair's_order": {"agree": 1, "disagree": 0}, "mean_difference": -0.4, "mean_absolute_difference_as_percent_of_the_mean_size": 31.5, "mean_absolute_difference_in_changes_between_members_as_percent_of_their_mean_size": 16.7}}}]}